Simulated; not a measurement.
{"formula": "Rb2MnP2S6", "space_group": "P2_1/c", "property": "relaxed structure and formation energy", "method": {"name": "r²SCAN+rVV10", "program": "dft", "known_error": "On compounds with a large volume per atom in our tests, it missed measured formation enthalpies by 0.06 eV per atom and volumes by 1.7% on average. Its competing phases and elements may have used any of our builds. Put on one zero, their energies agreed within 0.13 meV per atom in nine of ten, but about one magnetic run in fifty ended in another state."}, "notes": ["A learned potential took the relaxation's first steps, and DFT finished it. No distortion of lower symmetry was looked for, except any that an order of spins or orbitals brings, so the crystal may be unstable against one.", "The hull is built from a list of measured and predicted phases of these elements, in the same method. Most of those were relaxed by a learned potential and then loosely by DFT, which in a few left the potential's cell as it was.", "In our tests the cohesive energies of 22 transition metals missed by 0.4 eV per atom on average, and a compound carries its elements' errors in proportion.", "A label such as S1 counts that element's sites, in the structure's order.", "Our list of phases has no other structure of this formula, so none was compared.", "Its gap is called direct or indirect in the zone of the magnetic cell, which is twice as large as the crystal's primitive cell and folds its bands.", "Without a U, the gap in r²SCAN+rVV10 of a compound with moments on an open d shell can be several times too narrow.", "r²SCAN+rVV10 can choose the wrong magnetic order, or give one to a crystal that really has none."], "values": {"formation_energy_eV_per_atom": -0.946, "energy_above_hull_meV_per_atom": 0, "cohesive_energy_eV_per_atom": 3.73, "band_gap_eV": 2.24, "gap_is_direct": false, "least_direct_gap_eV": 2.26, "density_g_per_cm3": 2.87, "volume_Å3_per_atom": 25.23, "magnetic_order": "antiferromagnetic", "kind_of_order_is_decided_in_this_method": true, "net_moment_μB_per_formula_unit": 0.0, "dimensions_of_bonding": 3, "is_polar": false, "nearest_neighbours_Å": {"P–S": 2.02, "Mn–S": 2.6, "Rb–S": 3.37}, "neighbours": {"Rb": "11 S at 3.37 to 4.04 Å [1 more S at 4.33 Å]", "Mn": "6 S (2 at 2.60, 2 at 2.63 and 2 at 2.64 Å) [MnS₆ octahedron, angles 78 to 102°]", "P": "3 S (1 at 2.02 and 2 at 2.03 Å) and 1 P at 2.22 Å", "S1": "1 P at 2.03 Å, 1 Mn at 2.60 Å (P–S–Mn 78°) and 4 Rb at 3.37 to 4.04 Å", "S2": "1 P at 2.03 Å, 1 Mn at 2.64 Å (P–S–Mn 77°) and 4 Rb at 3.43 to 3.88 Å", "S3": "1 P at 2.02 Å, 1 Mn at 2.63 Å (P–S–Mn 98°) and 3 Rb (1 at 3.44, 1 at 3.46 and 1 at 3.52 Å)"}, "shortest_distances_of_other_pairs_Å": {"Mn–P": 2.94, "Rb–P": 3.85}, "lowest_mixture_of_other_formulas": [{"formula": "Rb4P2S6", "space_group": "P2_1/c", "share_of_atoms": 0.545, "formation_energy_eV_per_atom": -1.127, "structure_is_from": "the Materials Project"}, {"formula": "MnPS3", "space_group": "C2/m", "share_of_atoms": 0.455, "formation_energy_eV_per_atom": -0.671, "structure_is_from": "the Materials Project"}], "energy_above_that_mixture_meV_per_atom": -26}, "measured": ["Measured at an unlisted temperature: a = 6.157 Å, b = 12.308 Å, c = 9.085 Å and β = 124.45° (Taylor et al., Acta Crystallographica C, 2002; COD 2012558). The relaxed volume is 2.2% smaller. In the measured cell, the relaxed fractional coordinates put every atom within 0.03 Å of its measured place.", "Measured: volume 25.81 Å³/atom (293 K, diffraction)."], "structure": {"cell": {"a": 6.124, "b": 12.239, "c": 8.991, "beta": 124.55}, "sites": [["Rb", "4e", 0.2949, 0.1745, 0.5244], ["Mn", "2a", 0, 0, 0], ["P", "4e", 0.3423, 0.5408, 0.3728], ["S", "4e", 0.0443, 0.0698, 0.7451], ["S", "4e", 0.2235, 0.6689, 0.4534], ["S", "4e", 0.4727, 0.0774, 0.2481]], "relaxed_in": "r²SCAN+rVV10", "before_relaxation": {"source": "a measured one from the Crystallography Open Database", "space_group": "P2_1/c", "cell": {"a": 6.157, "b": 12.308, "c": 9.085, "beta": 124.45}, "sites": [["Rb", "4e", 0.2957, 0.1734, 0.5247], ["Mn", "2a", 0, 0, 0], ["P", "4e", 0.345, 0.54, 0.3748], ["S", "4e", 0.0499, 0.0697, 0.7482], ["S", "4e", 0.2265, 0.6673, 0.4534], ["S", "4e", 0.4751, 0.0774, 0.2465]]}}, "notes_on_the_results": {"notes": ["Through its 6 S, Mn shares edges with 2 P, and corners with 2 P. Through its 3 S, P shares an edge with 1 Mn, and a corner with 1 Mn. That count leaves out Rb.", "The formation energy is relative to bcc Rb, antiferromagnetic δ-Mn (lower in r²SCAN+rVV10 than its usual form), black P (measured enthalpies usually start from red P or else from white P, which lies higher) and orthorhombic S₈.", "The relaxed crystal is itself among the listed phases, one from the Materials Project, and the Materials Project or the COD lists a sample in its space group."]}, "run_times": {"relaxation_and_ground_state": ["The learned potential PET-OMat, first guess at the structure, which DFT may not use (22 atoms): 8 s on 4 vCPUs (AMD EPYC).", "r²SCAN+rVV10 single point, 12 runs (spin-polarised): from 7 s (22 atoms, 20 k-points, light settings) to 43 s (44 atoms, 36 k-points) on 16 vCPUs (AMD EPYC), summing to 3.5 min.", "r²SCAN+rVV10 single point, 4 runs (22 atoms, 12 k-points, spin-polarised, light settings): 20 to 24 s each on 4 vCPUs (AMD EPYC), summing to 85 s.", "r²SCAN+rVV10 relaxation (22 atoms, 18 k-points, spin-polarised, 7 steps): 27 s on 16 vCPUs (AMD EPYC).", "r²SCAN+rVV10 single point with band energies, 2 runs (44 atoms, 36 k-points, spin-polarised): 51 s (bands at 21 k-points) and 1.8 min (bands at 57 k-points) on 16 vCPUs (AMD EPYC).", "Together these used 1.9 vCPU-hours."]}}